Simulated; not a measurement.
{"formula": "CaPd3Rh4O12", "space_group": "Im-3", "property": "orbital make-up of the electronic states", "method": {"name": "r²SCAN, with Löwdin's projections of the states", "program": "our DFT code", "known_error": "In our tests on 61 crystals, our DFT code and VASP agreed within 0.05 eV on a centre and 1 point on a share nine times in ten, but another choice of orbitals often changes a share by 10 to 60% of itself, and typically moves a centre by 0.1 eV, or by 0.3 for an early metal's d and 0.7 for a metal's p."}, "notes": ["Our DFT code projects the states on free atoms' orbitals, made orthogonal by Löwdin's method, and our own script averages over energy, so counts and shares are approximate.", "A shell's centre is the mean energy of the middle 80% of its filled states, over all its element's atoms, and its marks are the means around their 10% and 90% points. Its count includes its share of the bonds, so a formally empty shell has one too.", "What a shell has below the lowest energy that is counted, as in the 2s bands of N, O and F, is left out, so its count can be short.", "Energies are from the Fermi level, and states are counted down to −12 eV. A shell may have gaps between its marks, so its centre is a mean and needn't be a level. Weight in a distant band can pull a mark far out, and the centre too.", "Densities of states are of both spins, and are converged to about 5%, except beside narrow peaks and in dips. Those at the Fermi level are averaged over about 0.1 eV, so beside a steep edge they take in its tail.", "The rest of the states lies in shells that aren't named, such as most elements' outer s, or in no orbital, as between the atoms. Most metals' empty p shells aren't projected on, so their neighbours' counts and shares take in part of that weight.", "The empty d shell of Ca is projected on for the shares, and not for the counts.", "The d shell of Ca is wide enough to take in part of the neighbours' states, so its weight at the Fermi level can be too high.", "The remaining notes are on the crystal's structure and ground state.", "Without a U, r²SCAN can turn an insulating oxide or halide with moments into a metal.", "r²SCAN can give a metal moments that are too large, or that the real one lacks, and can choose the wrong order."], "structure": {"cell": {"a": 7.52}, "sites": [["Ca", "2a", 0, 0, 0], ["Pd", "6b", 0, 0.5, 0.5], ["Rh", "8c", 0.25, 0.25, 0.25], ["O", "24g", 0, 0.1751, 0.302]], "relaxed_in": "r²SCAN", "starting_structure": "a calculated one from the Alexandria database"}, "values": {"filled_shells": {"Pd 4d": {"electrons_per_atom": 8.4, "centre_eV": -2.24, "lower_mark_eV": -6.1, "upper_mark_eV": -0.4}, "Rh 4d": {"electrons_per_atom": 7.1, "centre_eV": -3.21, "lower_mark_eV": -6.9, "upper_mark_eV": -0.4}, "O 2p": {"electrons_per_atom": 4.9, "centre_eV": -4.32, "lower_mark_eV": -6.9, "upper_mark_eV": -0.8}}, "states_at_the_fermi_level_per_eV_per_atom": 0.56, "mean_states_per_eV_per_atom_in_ranges_from_the_fermi_level": {"−1.5 to 0 eV": 1.13, "−0.3 to 0 eV": 1.1, "0 to 0.3 eV": 0.45, "0 to 1.5 eV": 0.18}, "shares_at_the_fermi_level_percent": {"O 2p": 38, "Rh 4d": 30, "Pd 4d": 27, "Ca 3d": 1, "the rest": 5}, "states_at_the_fermi_level_per_eV_per_atom_of_its_element": {"Ca 3d": 0.065, "Pd 4d": 0.99, "Rh 4d": 0.84, "O 2p": 0.35}}, "ground_state": {"method": "r²SCAN", "program": "our DFT code", "energy_above_hull_meV_per_atom": 73, "magnetic_order": "ferromagnetic"}, "notes_on_the_results": {"notes": ["Within 1.5 eV of the Fermi level the density of states, per eV and atom and averaged over about 0.1 eV, is highest (1.63) at −1.35 eV. It stays above half of that from −1.63 to −0.88 eV, which reaches beyond those 1.5 eV. Unaveraged, it is under 0.002, as in a gap or a very light band, from about +0.98 to +1.23 eV."]}, "run_times": {"this_property": ["Our DFT code, r²SCAN single point with density of states, 2 runs (20 atoms, 7×7×7 k-mesh, 13×13×13 k-mesh for the density of states, spin-polarised): 70 to 78 s each on 16 vCPUs (Intel Xeon).", "Of these, the runs added for the analysis of the shells (methods run: r²SCAN) used 21 vCPU-minutes.", "Of these, the runs added for the analysis of the Fermi level (methods run: r²SCAN) used 19 vCPU-minutes.", "A calculation may also rest on runs that weren't added for it."]}}